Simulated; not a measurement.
{"title": "the first reaction of F• near the Ge–Ge back bond of (*Ge)GeF₃, on Ge(100)-(2×1), with one F on each dimer atom (after 2 F₂)", "sort": "an etchant's first reaction at a bond", "process": "chemical etching, by neutral molecules or atoms in a vacuum, with no ions, light or solvent", "equation": "the surface + F(g) → F (on its neighbour Ge41), with none of the surface's bonds parted", "notation": "A star marks an atom that is bound to the rest of the solid, a dot a dangling bond, and (g) one molecule or atom in the gas.", "surface": "Ge(100)-(2×1), with one F on each dimer atom. It was made from the H-ended face, with F in place of each H. The surface had already been through (*Ge)₂(*GeF)GeF + F₂(g) → (*Ge)₂GeF₂ + *GeF₂. Then came (*Ge)₂GeF₂ + F₂(g) → (*Ge)GeF₃ + *GeF. Each earlier step gave the lowest such product that a search found, whatever its barrier. F84 also leans on Ge49, at 2.2 Å, which the site's formula leaves out.", "molecules": ["F, fluorine atom"], "method": {"slab": "The slab was cut from the bulk crystal, with 7 atomic layers and an H-capped back. The lowest 2 layers and their H are held. For this record DFT relaxed all but the 32 held atoms of the slab's 84 (Ge₅₆H₁₆F₁₂), in a periodic cell of 11.31 by 11.31 Å at 90° (1.28 nm²) that is 25 Å high.", "dft": "Plane-wave PAW DFT, with a cutoff of 570 eV (around which the plane waves fade out), a 2×2 mesh of k-points shifted from Γ by 0.5 and 0.5 of a step, Gaussian smearing of 0.01 eV and a dipole correction. Each gas is one molecule in a box, at the same cutoff. Structures were converged on r²SCAN+rVV10's own forces, to 0.03 eV/Å unless a doubt says otherwise, by our optimiser, in which a learned potential only chooses the next point. Each energy is then a single point with a search for lower electronic states, magnetic ones included. The values in HSE06-D3(BJ), rev-vdW-DF2 and RPBE are such single points on r²SCAN+rVV10's structures, and not those methods' own minima or saddles. RPBE has no dispersion term, so can put a state that dispersion binds, as it does a large adsorbed molecule, far too high.", "search": "Paths were searched with the potential PET-MAD (PET-MAD-S 1.6, learned from r²SCAN without spin), with D3(BJ) added. From 2 choices of reacting atoms it relaxed 97 poses with the bonds half made, tried to climb from 3 of them to saddles, and drove the bonds from 10 other starts, and found 9 paths, repeats included. The choices were of these sorts: at the reacting atom; at its neighbour. One of the lowest paths was then tried in DFT. A lower path, or another reaction altogether, may exist. Any barrier between the gas and the path's start wasn't searched for in DFT. Beside those counts, a second search from 22 new starts, with another learned potential, offered DFT one further path. Paths that begin after some other reaction were refused. That was so for 2 of the first search's tries, so another reaction may come first.", "zero_point_terms": "They are harmonic, from the vibrations of 6 atoms at and around the reacting bonds, with all the others held.", "warnings": "The optimiser's points go through the program's interface for dynamics, which can warn of a trajectory's energy whenever the search jumps to an unrelated structure. A real change of electronic state at a given structure shows against its single point, and is then listed as a doubt."}, "known_errors": ["For five abstractions of H from silanes and germane by H or Br atoms in the gas, whose measured activation energies are 0.03 to 0.22 eV, r²SCAN+rVV10 and HSE06-D3(BJ) gave no barrier, and CCSD(T) on r²SCAN+rVV10's paths was 67% too low, so all missed our mark. The highest step of one atom's removal didn't predict the measured activation energies of eight whole etches of Si and SiO₂, and missed our mark. Three of those, all by halogens or their atoms, had a stage for which no path to a stable product was found, and the other five were off by 0.8 eV on average (about 80%).", "In a random 44 steps with a whole barrier, a harder search from another seed moved that by a mean 0.04 eV (3%), and lowered no highest saddle by over 0.05 eV, but in two it found only a barrier 0.3 or 0.5 eV (5 or 48%) higher. Of eight with a partial or stray path, it lowered one by 1.05 eV (75% of those barriers' mean). Of 11 with no barrier, it gave a saddle in one. ", "Energies are electronic ones, extrapolated to no smearing, with no zero-point, thermal or entropy terms and no spin–orbit coupling. They hold for this slab and coverage, and the slab's size wasn't varied for this case.", "A surface that earlier steps prepared may not be in its lowest form. ", "Only this bond was searched, so the etchant may react more easily at another. "], "doubts": ["Semilocal DFT spreads an unpaired electron too widely, which usually lowers a radical's barriers, and can remove them.", "Some of these results are doubtful; see the notes after them."], "reacting_bonds": {"mechanism_searched": "A search for the cleavage of just this bond found no path from the whole etchant and surface. So this one asked only for the radical's binding to either of its atoms, and the equation tells what followed.", "how_the_search_began": "at its neighbour", "bonds_to_form": ["Ge41–F85"]}, "outcome": "No barrier was found along this path. DFT followed it downhill to the reacted state. It starts 0.10 eV below the reactants apart, with the gas's nearest atom 3.0 Å from one of the surface's.", "values": [{"quantity": "barrier from the path's start to its end", "definition": "No saddle was found, in r²SCAN+rVV10. The other methods didn't test that.", "eV": {"r²SCAN+rVV10": 0.0}}, {"quantity": "reaction energy", "definition": "The energy of the path's end less that of the reactants apart. It's negative where the step releases energy. The product is the minimum in which this path ends, and may not be the lowest.", "eV": {"r²SCAN+rVV10": -2.81, "HSE06-D3(BJ)": -2.39, "rev-vdW-DF2": -3.24, "RPBE": -2.76}, "agreement": "The slab's 3 methods with dispersion agree on the sign, and span 0.85 eV, or 30% of r²SCAN+rVV10's value. RPBE, without dispersion, has the same sign as r²SCAN+rVV10.", "zero_point_term_to_add_eV": {"r²SCAN+rVV10": 0.04}}], "states": {"about": "All of these are r²SCAN+rVV10's, unless a key names another method. An atom's number is its place in the cell, and a bonded neighbour is any atom within about 1.3 times the sum of the covalent radii, which at a saddle can be a mere contact. Energies count from the surface before the step, with any arriving gas far away. Bader's charges are left out where their basins were doubtful, and on a slab with covalent bonds between like atoms, where their signs can mislead. Löwdin's are on another scale, and are too positive by the electrons that their orbitals miss, as their mean shows. Atoms' moments are Hirshfeld's. A slab's gap and edges are those of the whole thin slab at its k-points, surface states and underside included, so they aren't the material's own. Those points omit Γ, so they can overstate even the slab's gap, and serve only to compare states. The dipole is the whole cell's, and is positive where its positive end is on top.", "in_order": [{"state": "the surface before the step", "is": "a minimum", "bonded_neighbours_Å": {"Ge41": "Ge49 2.43, Ge56 2.44, Ge36 2.45, Ge33 2.46"}, "loewdin_charges_e": {"Ge41": -0.07, "mean of all atoms": 0.03}, "gap_eV": {"r²SCAN+rVV10": 1.45, "HSE06-D3(BJ)": 1.86}, "band_edges_from_the_vacuum_eV": {"r²SCAN+rVV10": {"highest_filled": -7.46, "lowest_empty": -6.01}, "HSE06-D3(BJ)": {"highest_filled": -7.78, "lowest_empty": -5.92}}, "dipole_e_Å": -1.85}, {"state": "the arriving gas", "is": "an atom of F", "bonded_neighbours_Å": {"F85": "none"}, "loewdin_charges_e": {"F85": 0.0, "mean of all atoms": 0.0}, "moments_muB": {"molecule": 1.0, "F85": 1.0}}, {"state": "the path's start", "is": "no minimum, but the point from which DFT's free relaxation began, as the potential's search placed it", "energy_eV": -0.1, "lengths_Å": {"Ge41–F85": 5.12}}, {"state": "the path's end", "is": "a minimum", "energy_eV": -2.81, "lengths_Å": {"Ge41–F85": 1.83}, "bonded_neighbours_Å": {"Ge41": "F85 1.83, Ge49 2.44, Ge56 2.44, Ge33 2.51, Ge36 2.94", "F85": "Ge41 1.83"}, "loewdin_charges_e": {"Ge41": 0.39, "F85": -0.49, "mean of all atoms": 0.03}, "gap_eV": {"r²SCAN+rVV10": 0.0, "HSE06-D3(BJ)": 0.0}, "dipole_e_Å": -1.99}]}, "structures": {"about": "Positions in Å of the reacting groups and the atoms that hold them, with the vacuum along +z. The minima and saddles are r²SCAN+rVV10's. The slab is periodic in its plane, so two bonded atoms may be printed a cell apart.", "the path's start": "Ge33 2.83 5.67 12.70; Ge36 5.70 2.83 12.56; Ge41 4.17 4.08 14.02; Ge49 5.57 4.66 15.91; Ge56 3.23 2.19 15.23; F85 2.61 5.03 18.80", "the path's end": "Ge33 2.85 5.68 12.65; Ge36 5.58 2.90 12.65; Ge41 3.78 4.29 14.52; Ge49 5.60 4.68 16.09; Ge56 3.26 2.05 15.36; F85 2.46 5.02 15.53"}, "notes_on_the_results": {"doubts": ["In the path's end the total moment doesn't fit the number of electrons, since levels are partly filled over the k-points. That is no true spin state of one reacting site."]}, "run_times": ["r²SCAN+rVV10 relaxation, with the learned potential PET-MAD choosing the steps, 12 runs (80 to 85 atoms): 45 to 3,111 s each on 16 vCPUs (AMD EPYC, Intel Xeon, Intel Xeon 6975P-C).", "r²SCAN+rVV10 single point, with a search for lower electronic states, 14 runs (80 to 85 atoms): 99 to 2,106 s each on 16 vCPUs (AMD EPYC, AMD EPYC 9755, Intel Xeon, Intel Xeon 6975P-C).", "search for the lowest product with the learned potential PET-MAD and D3(BJ), 3 runs (82 to 85 atoms): 89 to 261 s each on 16 vCPUs (AMD EPYC).", "r²SCAN+rVV10 relaxation of a molecule in the DFT code, with the learned potential PET-MAD choosing the steps, 4 runs (1 to 5 atoms): 16 to 31 s each on 8 vCPUs (AMD EPYC, AMD EPYC 9755).", "r²SCAN+rVV10 single point of a molecule in the DFT code, with a search for lower electronic states, 4 runs (1 to 5 atoms): 15 to 33 s each on 8 vCPUs (AMD EPYC, AMD EPYC 9755).", "relaxations with the learned potential PET-MAD and D3(BJ) (84 atoms): 123 s on 8 vCPUs (Intel Xeon).", "search for the step's paths with the learned potential PET-MAD and D3(BJ), 2 runs (85 atoms): 480 to 1,677 s each on 16 vCPUs (AMD EPYC).", "starts for a second search with the learned potential PET-MAD and D3(BJ), 2 runs (85 atoms): 105 to 225 s each on 8 vCPUs (AMD EPYC).", "searches for saddles and their ends with a learned potential, and not DFT, 2 runs (85 atoms): 182 to 246 s each on one shared H100.", "single points on a second search's paths with the learned potential PET-MAD and D3(BJ), 2 runs (85 atoms): 39 to 56 s each on 4 vCPUs (AMD EPYC, Intel Xeon).", "r²SCAN+rVV10 search for saddles and their ends in the DFT code, with the learned potential PET-MAD choosing the steps, 3 runs (85 atoms): 7,451 to 26,712 s each on 16 vCPUs (AMD EPYC, Intel Xeon 6975P-C, Intel Xeon Platinum 8488C).", "first guesses at the step's saddles with the learned potential PET-MAD and D3(BJ) (85 atoms): 213 s on 16 vCPUs (AMD EPYC).", "relaxations with a learned potential, and not DFT (80 atoms): 17 s on one shared H100.", "checks of the proposed structures with the learned potential PET-MAD and D3(BJ) (85 atoms): 26 s on 8 vCPUs (AMD EPYC).", "rev-vdW-DF2 single point of a molecule in the DFT code, with a search for lower electronic states, 2 runs (1 to 5 atoms): 17 to 19 s each on 8 vCPUs (AMD EPYC, Intel Xeon).", "RPBE single point of a molecule in the DFT code, with a search for lower electronic states, 2 runs (1 to 5 atoms): 8 to 11 s each on 8 vCPUs (AMD EPYC).", "HSE06-D3(BJ) single point of a molecule in the DFT code, with a search for lower electronic states, 2 runs (1 to 5 atoms): 10 to 15 s each on 8 vCPUs (AMD EPYC).", "rev-vdW-DF2 single point, with a search for lower electronic states, 3 runs (80 to 85 atoms): 180 to 204 s each on 16 vCPUs (Intel Xeon 6975P-C).", "RPBE single point, with a search for lower electronic states, 3 runs (80 to 85 atoms): 120 to 206 s each on 16 vCPUs (Intel Xeon 6975P-C).", "HSE06-D3(BJ) single point, with a search for lower electronic states, 3 runs (80 to 85 atoms): 26 to 31 s each on one H100.", "r²SCAN+rVV10 force constants by finite differences in the DFT code, 4 runs (80 to 85 atoms): 727 to 2,231 s each on 16 vCPUs (Intel Xeon 6975P-C).", "r²SCAN+rVV10 force constants by finite differences in the DFT code, 2 runs (1 to 5 atoms): 24 to 125 s each on 8 vCPUs (AMD EPYC, Intel Xeon).", "search for open lines to the bond with the learned potential PET-MAD and D3(BJ) (85 atoms): 829 s on 16 vCPUs (AMD EPYC).", "r²SCAN+rVV10 search for a direct attack in the DFT code, with the learned potential PET-MAD choosing the steps, 5 runs (85 atoms): 4,770 to 6,075 s each on 16 vCPUs (Intel Xeon 6975P-C)."]}